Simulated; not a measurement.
{"formula": "Ag3Mn4ZrO12", "space_group": "Im-3", "property": "magnetic ground state among collinear orders", "method": {"name": "r²SCAN+U (U = 1.7 eV on Mn)", "program": "dft", "known_error": "On oxides and halides with a U in our tests, it told rightly whether a magnet has a net moment or is an antiferromagnet in 158 of 184, missed measured ordered moments by 0.3 μB on average, and gave an order to 10 of 11 that really have none. Its competing phases and elements may have used any of our builds. Put on one zero, their energies agreed within 0.13 meV per atom in nine of ten, but about one magnetic run in fifty ended in another state."}, "notes": ["The moments are spins alone, and a site's is that within a sphere whose radius is about 0.4 of its atom's shortest bond.", "The polarisation is averaged over about 0.1 eV."], "caution": "Some of these results are doubtful; see the notes after them.", "structure": {"cell": {"a": 7.444}, "sites": [["Ag", "6b", 0, 0.5, 0.5], ["Mn", "8c", 0.25, 0.25, 0.25], ["Zr", "2a", 0, 0, 0], ["O", "24g", 0, 0.1823, 0.2751]], "relaxed_in": "r²SCAN+U (U = 1.7 eV on Mn)", "starting_structure": "a calculated one from the Open Quantum Materials Database"}, "values": {"magnetic_order": "ferrimagnetic", "kind_of_order_is_decided_in_this_method": true, "net_moment_μB_per_formula_unit": 11.0, "magnetisation_T": 0.62, "site_moments_μB": {"Ag": -0.38, "Mn": 3.08, "Zr": 0.04, "O": -0.16}, "spin_polarisation_at_fermi_level_percent": 100, "whole_band_gap_of_the_insulating_spin_eV": 2.3, "list_of_orders": [{"order": "parallel spins on Mn with Ag opposed", "energy_meV_per_magnetic_atom": 0}, {"order": "parallel spins on Mn with Ag opposed and other moments on Ag", "energy_meV_per_magnetic_atom": 91}, {"order": "spins opposed in 1/3 of the Mn–Mn pairs at 3.72 Å and half at 5.26 Å", "energy_meV_per_magnetic_atom": 117}, {"order": "spins opposed in 1/3 of the Mn–Mn pairs at 3.72 Å and 2/3 at 5.26 Å", "energy_meV_per_magnetic_atom": 124}, {"order": "spins opposed in all of the Mn–Mn pairs at 3.72 Å and none at 5.26 Å (0.2 μB on Ag)", "energy_meV_per_magnetic_atom": 273}]}, "ground_state": {"method": "r²SCAN+U", "program": "dft", "energy_above_hull_meV_per_atom": 118}, "notes_on_the_results": {"notes": ["By their coarse meshes of k-points, the list's energies can be several meV off.", "The pairs that O bridges at over 140° are Mn–O–Mn at 3.72 Å (148°), all parallel.", "This is the lowest state found from ten collinear starts. The list's distances and energies, per Mn, are from rougher runs with fewer k-points, on the structure relaxed from parallel spins. With the two compared states relaxed and with the full k-points, the best other state whose large spins aren't parallel lies 92 meV per Mn higher. The list leaves out further states, from +172 up.", "The electrons with a U may settle in several states, and this is the lowest that a search found in this cell. A run that starts from free atoms' orbitals, with high parallel spins, ends instead in another metallic state. That lies 17 meV per atom above the lowest state that a search of the orbitals finds, with both on a starting guess that a learned potential had relaxed and DFT hadn't.", "It is a half-metal, with its gap in the minority spin.", "The crystal comes out as a metal with its U, which suits insulators: a U favours moments, and an order of charges or orbitals that would open a gap can be missed."]}}